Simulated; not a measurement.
{"formula": "Sr4GaP4", "space_group": "P4_2/nmc", "property": "Bader charges", "method": {"name": "r²SCAN+rVV10, with Bader's analysis of the density", "program": "our DFT code", "known_error": "In our tests on over 100 crystals, our DFT code's and VASP's mean charges of an element differed by 0.01 e in the median, and by about 0.3 e at most, in perchlorates, where our DFT code's match a calculation with all the electrons."}, "notes": ["A Bader charge is not an oxidation state: in a salt it's usually smaller, and in an alloy it also counts how the atoms share the space.", "Our own script averages the atoms' charges, and gives any maximum of the density on a bond between two like atoms of a non-metal or metalloid to those atoms.", "Electrons between the atoms, as in an electride, count as an atom's unless the density has a maximum there."], "structure": {"origin_choice": 2, "cell": {"a": 8.738, "c": 6.37}, "sites": [["Sr", "8g", 0.25, 0.0179, 0.5608], ["Ga", "2a", 0.75, 0.25, 0.75], ["P", "8g", 0.25, 0.5195, 0.0455]], "relaxed_in": "r²SCAN+rVV10", "starting_structure": "a calculated one from the Alexandria database"}, "values": {"mean_charges_e": {"Sr": 1.43, "Ga": 0.61, "P": -1.58}, "mean_basin_volumes_Å3": {"Sr": 20.0, "Ga": 13.7, "P": 37.4}}, "ground_state": {"method": "r²SCAN+rVV10", "program": "our DFT code", "energy_above_hull_meV_per_atom": 77, "magnetic_order": "none"}, "run_times": {"this_property": ["Our DFT code, r²SCAN+rVV10 single point with Bader charges (18 atoms, 180 k-points): 18 s on 16 vCPUs (Intel Xeon)."]}}